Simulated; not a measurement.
{"formula": "AlRuO4", "space_group": "P2_1/c", "property": "vacancy", "of": {"defect": "Al vacancy", "charge": 0}, "method": {"name": "r²SCAN supercell, relaxed in a fixed cell", "program": "dft", "known_error": "In 25 pure metals the vacancy's energy was 0.3 eV from the measured one on average and up to 1.1 eV off, and five vacancies other than O's in compounds with a gap were 0.2 to 1.1 eV too low; no alloy or metallic compound was checked, and of magnetic compounds only two oxides, whose O vacancies were 0.3 and 0.9 eV too high."}, "notes": ["It is in an antiferromagnetic supercell of 96 atoms that repeats every 10.5 Å.", "In the compound the chemical potential of Al is at most its element's, and wherever it is lower, the vacancy costs less by as much.", "Only the neutral defect was calculated, though in a crystal with a gap a charged one may cost less.", "The remaining notes are on the crystal's structure and ground state.", "r²SCAN can choose the wrong magnetic order, or give one to a crystal that really has none."], "caution": "Some of these results are doubtful; see the notes after them.", "structure": {"cell": {"a": 5.343, "b": 4.494, "c": 5.358, "beta": 114.04}, "sites": [["Al", "2a", 0, 0, 0], ["Ru", "2d", 0.5, 0, 0.5], ["O", "4e", 0.1496, 0.1974, 0.3457], ["O", "4e", 0.3424, 0.692, 0.6477]], "relaxed_in": "r²SCAN", "starting_structure": "a calculated one from the Alexandria database"}, "values": {"formation_energy_with_its_atom_put_in_its_element_eV": 10.49, "the_same_with_no_atom_moved_eV": 12.28, "element_as": "fcc Al (space group Fm-3m)", "change_of_net_moment_muB": null}, "ground_state": {"method": "r²SCAN", "program": "dft", "energy_above_hull_meV_per_atom": 7, "magnetic_order": "antiferromagnetic"}, "notes_on_the_results": {"notes": ["Relaxing moves the nearest atoms: 6 O by 0.11 to 0.22 Å outwards.", "It has no net moment in this cell, where both spins share an odd number of electrons equally, though a lone vacancy would have at least one unpaired. The crystal's gap in r²SCAN is 0.53 eV, and the vacancy leaves 1.0 electrons in it, about 0.2 eV above the valence band, and 3.0 empty states in it, about 0.3 eV above the valence band.", "Many real oxides, nitrides and halides trap a hole on one or two anions beside a cation's vacancy, and a functional without exact exchange tends to spread it. So such a vacancy's empty levels may lie much deeper in the gap, and nothing here shows that it is a shallow acceptor.", "A learned potential (PET-OMat) gave DFT its first guess, and found no other low minimum by pushing the atoms around this vacancy. Seven further starting structures for DFT had a new bond between two of the vacancy's anions, or one anion moved into the empty site. Those gave no clearly lower form. Also relaxed: the same site from a starting structure with an anion in the empty site, 1.14 eV higher (its largest move is O's 0.94 Å and its shortest new contact is O–O at 1.40 Å); the same site from a starting structure with bonded anions, 1.67 eV higher (its largest move is O's 1.17 Å and its shortest new contact is O–O at 1.31 Å); the same site from a starting structure with an anion in the empty site, 2.25 eV higher (its largest move is O's 1.03 Å and its shortest new contact is O–O at 1.31 Å); the same site from a starting structure with bonded anions, 2.27 eV higher; the same site from a starting structure with an anion in the empty site, 2.57 eV higher.", "The remaining notes are on the crystal's structure and ground state.", "The crystal lies 7 meV per atom above another structure of this formula, one from our own calculations in space group I4_1md.", "Without a U, the gap in r²SCAN of a compound with moments on an open d shell can be several times too narrow.", "The ground state leaves out spin–orbit coupling, which is strong on Ru, and can change or remove the moments, and with them the order and any gap."]}, "run_times": {"this_property": ["The learned potential PET-OMat, relaxations of a supercell with a vacancy (95 atoms, 1 defect position): 86 s on 16 vCPUs (AMD EPYC).", "r²SCAN relaxation in a fixed cell, 9 runs (16 k-points, spin-polarised): from 1.7 min (96 atoms, 5 steps) to 13 min (95 atoms, 31 steps) on 16 vCPUs (AMD EPYC), summing to 50 min.", "r²SCAN single point, 11 runs (spin-polarised): from 18 s (24 atoms, 240 k-points) to 4.7 min (95 atoms, 60 k-points) on 16 vCPUs (AMD EPYC), summing to 18 min.", "Together these used 19 vCPU-hours.", "Its runs, timed or not, include those on the perfect crystal, but not any shared ones behind its element's energy."]}}